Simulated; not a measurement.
{"formula": "Hf2MoSn", "space_group": "P4/mmm", "property": "electric field gradients and quadrupole couplings", "method": {"name": "r²SCAN", "program": "dft", "known_error": "In our tests on 74 crystals, 83 quadrupole couplings of various elements lay typically 10% from the measured ones, and within 25% four times in five, though small ones can be far off."}, "notes": ["The gradients are for atoms at rest. Vzz is the tensor's principal value of largest size. A coupling is the size of eQVzz/h, for the isotope's tabulated quadrupole moment Q (Stone, IAEA, INDC(NDS)-0833, 2021).", "Spin–orbit coupling is left out, which can move the gradients at and beside Hf and Sn. In our tests it moved some heavy elements' by next to nothing, and Bi's in Bi₂Se₃ by over half."], "caution": "Some of these results are doubtful; see the notes after them.", "values": {"sites": {"Hf": {"Vzz_1e21_V_per_m2": -2.75, "asymmetry": 0.0, "Vzz_axis": "along c (towards a neighbouring Hf)", "isotope": "177Hf", "quadrupole_coupling_size_MHz": 224, "highest_NQR_line_MHz": 47.9}, "Mo": {"Vzz_1e21_V_per_m2": 10.1, "asymmetry": 0.0, "isotope": "95Mo", "quadrupole_coupling_size_MHz": 5.4, "highest_NQR_line_MHz": 1.62}, "Sn": {"Vzz_1e21_V_per_m2": -2.41, "asymmetry": 0.0}}}, "structure": {"cell": {"a": 3.524, "c": 6.371}, "sites": [["Hf", "2g", 0, 0, 0.233], ["Mo", "1c", 0.5, 0.5, 0], ["Sn", "1d", 0.5, 0.5, 0.5]], "relaxed_in": "r²SCAN", "starting_structure": "a calculated one from the Alexandria database"}, "ground_state": {"method": "r²SCAN", "program": "dft", "energy_above_hull_meV_per_atom": 30, "magnetic_order": "none"}, "notes_on_the_results": {"notes": ["At Mo and Sn, a coarser mesh of k-points may change the gradient by up to a quarter, or by 0.04 × 10²¹ V/m² where it is small."]}, "run_times": {"this_property": ["r²SCAN single point with electric field gradients (4 atoms, 12,288 k-points): 20 s on 16 vCPUs (AMD EPYC).", "r²SCAN single point with electric field gradients (4 atoms, 5,054 k-points): 31 s on 4 vCPUs (AMD EPYC).", "Together these used 7.4 vCPU-minutes."]}}